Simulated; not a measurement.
{"formula": "BaPtZnSn2", "space_group": "P4/nmm", "property": "electric field gradients and quadrupole couplings", "method": {"name": "r²SCAN", "program": "dft", "known_error": "These runs use's own PAW data, which differ from the ground state's."}, "notes": ["The gradients are for atoms at rest. Vzz is the tensor's principal value of largest size. A coupling is the size of eQVzz/h, for the isotope's tabulated quadrupole moment Q (Stone, IAEA, INDC(NDS)-0833, 2021). A site's number counts its element's sites in the structure's order.", "Spin–orbit coupling is left out, which can move the gradients at and beside Pt and Sn. In our tests it moved some heavy elements' by next to nothing, and Bi's in Bi₂Se₃ by over half.", "We haven't compared a gradient at Pt with measurement, so the known error doesn't cover it."], "caution": "Some of these results are doubtful; see the notes after them.", "structure": {"origin_choice": 2, "cell": {"a": 4.729, "c": 11.114}, "sites": [["Ba", "2c", 0.25, 0.25, 0.2479], ["Pt", "2c", 0.25, 0.25, 0.6196], ["Zn", "2a", 0.75, 0.25, 0], ["Sn", "2b", 0.75, 0.25, 0.5], ["Sn", "2c", 0.25, 0.25, 0.8629]], "relaxed_in": "r²SCAN", "starting_structure": "a guess, made by putting other elements into another crystal's structure, and relaxing or resizing it with learned potentials"}, "values": {"sites": {"Ba": {"Vzz_1e21_V_per_m2": 6.54, "asymmetry": 0.0, "isotope": "137Ba", "quadrupole_coupling_size_MHz": 37.3, "highest_NQR_line_MHz": 18.7}, "Pt": {"Vzz_1e21_V_per_m2": -8.02, "asymmetry": 0.0, "Vzz_axis": "along c (towards a neighbouring Sn)"}, "Zn": {"Vzz_1e21_V_per_m2": -3.26, "asymmetry": 0.0, "isotope": "67Zn", "quadrupole_coupling_size_MHz": 9.6, "highest_NQR_line_MHz": 2.88}, "Sn1": {"Vzz_1e21_V_per_m2": -9.71, "asymmetry": 0.0}, "Sn2": {"Vzz_1e21_V_per_m2": 1.0, "asymmetry": 0.0}}}, "ground_state": {"method": "r²SCAN", "program": "dft", "energy_above_hull_meV_per_atom": 0, "magnetic_order": "none"}, "notes_on_the_results": {"notes": ["By Löwdin's projections in the DFT code, Pt's d orbitals hold 9.08 electrons, and dxy + dx²−y² − (dxz + dyz)/2 − dz² is −0.06, with z along the axis of Vzz. These counts move charge from anions to cations, so they compare only between sites with like neighbours, and to about 0.03 electron. A positive imbalance makes Vzz more positive, but uneven p orbitals, which aren't counted, often outweigh it.", "The gradient at Pt is what is left of large parts that cancel.", "At Ba, Zn, Sn1 and Sn2, a coarser mesh of k-points may change the gradient by up to a quarter, or by 0.04 × 10²¹ V/m² where it is small."]}, "run_times": {"this_property": ["r²SCAN single point with electric field gradients (10 atoms, 1,620 k-points): 66 s on 4 vCPUs (Intel Xeon).", "r²SCAN single point with electric field gradients on a coarser k-mesh as a check (10 atoms, 768 k-points): 83 s on 4 vCPUs (Intel Xeon).", "r²SCAN single point (10 atoms, 384 k-points): 30 s on 4 vCPUs (AMD EPYC).", "Together these used 12 vCPU-minutes."]}}